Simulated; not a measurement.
{"formula": "Nd(OH)2Cl", "space_group": "P2_1/m", "property": "elastic stiffness", "method": {"name": "r²SCAN, from the stresses under strains of about 1% with the atoms relaxed, at 0 K", "program": "our DFT code", "known_error": "In our tests of r²SCAN on semiconductors and insulators without moments, the bulk modulus was typically 6% from the measured one (167 crystals), and the shear modulus 4%, mostly too high (57)."}, "notes": ["The constants are the independent ones, in Voigt's notation, with x along a and y in the plane of a and b.", "The first three moduli are a polycrystal's, as Hill's means of Reuss's and Voigt's bounds, and they give the sound speeds and the Debye temperature. The hydrostatic bulk modulus is a single crystal's, in the limit of zero pressure. The minimum conductivity is Cahill's estimate of what vibrations alone would carry in the same solid fully disordered, at high temperature, and isn't the crystal's.", "An elastically stable crystal can still have unstable vibrations.", "With 4f held in the core, any softening from those electrons' order or their response to a strain is left out. In our tests on 19 such crystals of trivalent lanthanides, eight of them elements, the bulk modulus was typically 4% from the measured one.", "The remaining notes are on the crystal's structure and ground state.", "Nd is calculated as trivalent, with its 4f electrons held in the core, so their moment and levels are left out. Its PAW file is pslibrary's, regenerated with an added f projector that was set by agreement with VASP.", "The gap in r²SCAN is usually too narrow, but the 4f levels that are left out, above all Pr's and Tb's, can really lie inside a wide gap, and make the real one narrower still."], "values": {"bulk_modulus_GPa": 59.8, "shear_modulus_GPa": 30.7, "young_modulus_GPa": 78.6, "poisson_ratio": 0.28, "elastically_stable": true, "elastic_constants_GPa": {"C11": 87.6, "C12": 42.7, "C13": 25.7, "C22": 137, "C23": 49.8, "C33": 100, "C44": 38.5, "C55": 14.5, "C66": 47.5, "C15": -5.0, "C25": 4.2, "C35": -2.1, "C46": 2.7}, "density_g_per_cm3": 4.65, "hydrostatic_bulk_modulus_GPa": 57.2, "bulk_modulus_bounds_GPa": [57.2, 62.3], "shear_modulus_bounds_GPa": [27.5, 33.9], "universal_anisotropy_index": 1.3, "bulk_over_shear_modulus": 1.95, "young_moduli_along_x_y_z_GPa": [70.6, 97.7, 80.2], "linear_compressibilities_along_x_y_z_per_TPa": [8.61, 2.03, 6.82], "longitudinal_sound_speed_km_per_s": 4.65, "transverse_sound_speed_km_per_s": 2.57, "mean_sound_speed_km_per_s": 2.86, "debye_temperature_K": 365, "minimum_lattice_thermal_conductivity_W_per_m_K": 1.0}, "structure": {"cell": {"a": 6.226, "b": 3.889, "c": 6.863, "beta": 113.37}, "sites": [["Nd", "2e", 0.188, 0.25, 0.3655], ["O", "2e", 0.0754, 0.25, 0.6654], ["O", "2e", 0.6008, 0.25, 0.419], ["H", "2e", 0.202, 0.25, 0.8041], ["H", "2e", 0.6128, 0.25, 0.2831], ["Cl", "2e", 0.747, 0.25, 0.9412]], "relaxed_in": "r²SCAN", "starting_structure": "a measured one from the Crystallography Open Database"}, "ground_state": {"method": "r²SCAN", "program": "our DFT code", "energy_above_hull_meV_per_atom": 0, "magnetic_order_without_4f_moments": "none"}, "notes_on_the_results": {"notes": ["The remaining notes are on the crystal's structure and ground state.", "An estimate puts this formula's other structure higher. It rests on a stored DFT result in VASP's r²SCAN, shifted by a fit to the scale of our DFT code's r²SCAN. Only the shift depends on a structure that a learned potential relaxed."]}, "run_times": {"this_property": ["Our DFT code, r²SCAN relaxation in a fixed cell for the elastic constants, 9 runs (12 atoms, 120 k-points): from 7 s (3 steps) to 14 s (5 steps) on 16 vCPUs (AMD EPYC), summing to 1.7 min."]}}